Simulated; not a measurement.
{"formula": "SrCa(O2)2", "space_group": "C2", "property": "band gap under pressure", "method": {"name": "r²SCAN, from cells of slightly less and more volume with the shape and atoms relaxed, at 0 K", "program": "dft", "known_error": "In our tests of r²SCAN on nine mostly stiff crystals without moments, the gap's dE/d ln V was on average 1.0 eV from the measured one and its dE/dP 7 meV per GPa, though a soft crystal's error per GPa can be many times that."}, "notes": ["The remaining notes are on the crystal's structure and ground state.", "The gap in r²SCAN is typically 20 to 30% too narrow, by our tests."], "structure": {"cell": {"a": 7.007, "b": 3.729, "c": 7.23, "beta": 118.41}, "sites": [["Sr", "2a", 0, 0, 0], ["Ca", "2b", 0, 0.2979, 0.5], ["O", "4c", 0.2297, -0.0021, 0.8198], ["O", "4c", 0.2503, 0.7996, 0.6507]], "relaxed_in": "r²SCAN", "starting_structure": "a calculated one from the Open Quantum Materials Database"}, "values": {"gap_slope_with_pressure_meV_per_GPa": 32.5, "gap_slope_with_log_volume_eV": -2.72, "least_direct_gap_slope_with_log_volume_eV": -4.07, "hydrostatic_bulk_modulus_GPa": 83.8}, "ground_state": {"method": "r²SCAN", "program": "dft", "energy_above_hull_meV_per_atom": 18, "band_gap_eV": 3.58, "magnetic_order": "none"}, "notes_on_the_results": {"notes": ["With 2% less and more volume (steps of 0.02 in ln V), and the shape and atoms relaxed, the pressure changes by +1.72 and −1.63 GPa, which is a bulk modulus of 83.8 GPa. Each 1% of volume changes a by 0.16%, b by 0.47% and c by 0.26%, and the angles too.", "The r²SCAN gap changes by +55 meV when squeezed and by −53 meV when stretched, so dE/d ln V is −2.72 eV and dE/dP is 32.5 meV per GPa.", "The least direct gap changes by +83 meV when squeezed and by −80 meV when stretched, so its dE/d ln V is −4.07 eV and its dE/dP is 48.6 meV per GPa."]}, "run_times": {"this_property": ["r²SCAN relaxation in a fixed cell, 9 runs (6 atoms, 500 k-points): from 6 s (1 step) to 19 s (4 steps) on 16 vCPUs (AMD EPYC), summing to 2.2 min.", "r²SCAN single point with band energies, 3 runs (6 atoms): from 8 s (108 k-points, bands at 100 k-points) to 11 s (120 k-points, bands at 99 k-points) on 4 vCPUs (AMD EPYC), summing to 30 s.", "Together these used 37 vCPU-minutes."]}}